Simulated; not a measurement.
{"film": "amorphous InGaZnO₄", "defect": "none", "method": "Plane-wave PAW DFT in VASP 6.6.1, with the potentials In_d, Ga_d_GW, Zn, O and H, at 450 eV, in a periodic amorphous cell of about 72 metal atoms, made self-consistent at the one k-point (¼, ¼, ¼). Each run begins with a rough one in PBEsol, which in a charged cell gives a BRMIX warning, as it starts from neutral atoms. Every run is a single point at a structure that r²SCAN relaxed in our DFT code, in a cell that a learned potential had quenched. The O K edge is the absorption of X-rays by one O's 1s electron, in the dipole approximation, as the mean of three polarisations. The cell is made self-consistent, without spin, with a whole 1s electron or half of one taken from that O and from the cell, in the meta-GGA r²SCAN or LAK. With that density held, the empty levels are found at four special k-points. A line's energy is its level, plus the cost in total energy of the whole hole in the same functional, plus one constant for each method, which puts crystalline ZnO's highest peak at 537.6 eV, the median of seven published spectra, which span 1.1 eV. Lines are Gaussians, 1 eV wide at half height, and there are no vibrations or excitations of a second electron. Everything is for 528 to 548 eV. The edge is where the cross-section first reaches 0.25 Mb, the mean energy is weighted by it, and a peak is a maximum that stands out by 3% of the highest. An initial-state shift is the depth of r²SCAN's 1s level with no hole, less the mean in the perfect cell. The O were drawn at random. In, Ga and Zn count as bonded to O within 2.65, 2.35 and 2.5 Å, and to H within 2.45, 2.2 and 2.25, and H to O within 1.3.", "film's_making": "The film is modelled by 8 cubic, periodic and stoichiometric cells of 168 atoms, with no surface and no hydrogen of their own. A learned potential cooled each from a melt, at 10 K/ps from 1,900 to 700 K, at no pressure. r²SCAN relaxed the cells to zero pressure, though a cube keeps a shear stress of about 1 GPa, and aged them: it put a vacancy (neutral, and +2) or a proton at each O, or a hydride beside each metal atom, relaxed, undid that and relaxed again, and kept any form that was over 0.04 eV lower with no O–O or metal–metal bond. A wider search can still find lower ones. A sputtered or ALD film isn't made so, and its structure may differ.", "known_errors": "At three sites in r²SCAN with a whole hole, a 3×3×3 mesh in place of the four k-points changed the cross-section by 1% on average, and moved the edge and peaks by at most 0.1 eV, though a faint peak can come or go. No larger cell was tried, and no second code has repeated a spectrum.", "lab_check": "Six measured peaks of crystalline β-Ga₂O₃, In₂O₃ and Mg(OH)₂ were compared with our nearest ones. On the scale that we had fixed beforehand, from the highest peaks of ZnO and MgO, r²SCAN's with a whole hole were 1.0 eV off on average, or 30% of the peaks' spacing, which misses our bar of 15%. That matched different peaks of MgO, so after seeing the spectra we set the scale here on ZnO alone. On it the miss is 0.5 eV (15%) with a whole hole in either functional, which is no fresh test. Half a hole does as well on the oxides, but gives no separate first peak in the hydroxide. The heights weren't checked, and we found no measured spectrum of a film like these or of a defect.", "series": "O K edges: perfect cells of amorphous InGaZnO₄", "cell": {"name": "cell 3", "atoms": "In24 Ga24 Zn24 O96", "side_Å": 12.92, "film's_density_g/cm³": 5.84}, "atoms": [{"O": "atom 138", "neighbours_(and_how_many_O_each_metal_has)": "Ga at 1.86 Å (4 O), Ga at 1.92 Å (5 O), Zn at 2.20 Å (5 O), In at 2.22 Å (6 O)", "initial-state_shift_in_r²SCAN_eV": 0.31, "cross-section_in_Mb_at_every_0.5_eV_from_528_eV": {"r²SCAN, whole hole": "0.00 0.00 0.00 0.00 0.00 0.00 0.01 0.03 0.07 0.15 0.28 0.49 0.85 1.27 1.43 1.18 0.94 0.87 0.81 0.81 0.93 0.93 0.82 0.69 0.59 0.50 0.41 0.35 0.37 0.43 0.43 0.37 0.31 0.26 0.23 0.24 0.28 0.32 0.32 0.30 0.30"}, "peaks_in_eV_(and_Mb)": {"r²SCAN, whole hole": "534.9 (1.44), 538.2 (0.95), 542.7 (0.44)", "r²SCAN, half a hole": "535.3 (1.28), 538.2 (1.22), 542.4 (0.58)", "LAK, whole hole": "534.8 (1.40), 538.2 (0.90), 542.8 (0.43)"}, "edge_eV": {"r²SCAN, whole hole": 532.92, "r²SCAN, half a hole": 532.95, "LAK, whole hole": 532.91}, "mean_energy_eV": {"r²SCAN, whole hole": 538.52, "r²SCAN, half a hole": 538.89, "LAK, whole hole": 538.49}}, {"O": "atom 141", "neighbours_(and_how_many_O_each_metal_has)": "Ga at 1.85 Å (4 O), Zn at 1.97 Å (5 O), In at 2.12 Å (5 O)", "initial-state_shift_in_r²SCAN_eV": 0.03, "cross-section_in_Mb_at_every_0.5_eV_from_528_eV": {"r²SCAN, whole hole": "0.00 0.00 0.00 0.00 0.00 0.01 0.05 0.14 0.28 0.52 0.82 1.00 1.12 1.13 0.98 0.83 0.65 0.56 0.55 0.53 0.52 0.56 0.61 0.63 0.62 0.58 0.48 0.38 0.36 0.37 0.37 0.38 0.38 0.39 0.45 0.48 0.43 0.37 0.35 0.33 0.32"}, "peaks_in_eV_(and_Mb)": {"r²SCAN, whole hole": "534.3 (1.16), 539.6 (0.63), 545.4 (0.48)", "r²SCAN, half a hole": "534.8 (1.25), 539.9 (0.81), 545.1 (0.57)", "LAK, whole hole": "534.1 (1.18), 539.6 (0.61), 545.4 (0.47)"}, "edge_eV": {"r²SCAN, whole hole": 531.91, "r²SCAN, half a hole": 531.84, "LAK, whole hole": 531.9}, "mean_energy_eV": {"r²SCAN, whole hole": 538.51, "r²SCAN, half a hole": 538.72, "LAK, whole hole": 538.48}}, {"O": "atom 85", "neighbours_(and_how_many_O_each_metal_has)": "Ga at 1.83 Å (4 O), Zn at 1.98 Å (5 O), In at 2.04 Å (5 O)", "initial-state_shift_in_r²SCAN_eV": -0.04, "cross-section_in_Mb_at_every_0.5_eV_from_528_eV": {"r²SCAN, whole hole": "0.00 0.00 0.00 0.00 0.01 0.04 0.11 0.21 0.36 0.57 0.71 0.81 0.81 0.78 0.85 0.84 0.70 0.60 0.66 0.78 0.83 0.82 0.79 0.69 0.55 0.46 0.46 0.47 0.42 0.36 0.31 0.30 0.33 0.32 0.28 0.29 0.36 0.40 0.40 0.40 0.39"}, "peaks_in_eV_(and_Mb)": {"r²SCAN, whole hole": "533.7 (0.83), 535.2 (0.86), 538.1 (0.83), 544.2 (0.33)", "r²SCAN, half a hole": "535.3 (0.93), 538.9 (1.06), 543.7 (0.43)", "LAK, whole hole": "535.0 (0.82), 538.2 (0.81), 541.3 (0.44), 544.2 (0.32), 546.5 (0.40)"}, "edge_eV": {"r²SCAN, whole hole": 531.66, "r²SCAN, half a hole": 531.51, "LAK, whole hole": 531.64}, "mean_energy_eV": {"r²SCAN, whole hole": 538.5, "r²SCAN, half a hole": 538.75, "LAK, whole hole": 538.45}}, {"O": "atom 76", "neighbours_(and_how_many_O_each_metal_has)": "Ga at 1.90 Å (4 O), Zn at 2.05 Å (4 O), In at 2.16 Å (5 O), In at 2.30 Å (6 O)", "initial-state_shift_in_r²SCAN_eV": 0.4, "cross-section_in_Mb_at_every_0.5_eV_from_528_eV": {"r²SCAN, whole hole": "0.00 0.00 0.00 0.00 0.00 0.00 0.03 0.08 0.19 0.40 0.73 1.07 1.28 1.22 0.92 0.60 0.47 0.47 0.55 0.76 0.88 0.78 0.70 0.71 0.73 0.70 0.60 0.47 0.40 0.33 0.29 0.29 0.31 0.34 0.36 0.38 0.36 0.34 0.31 0.31 0.33"}, "peaks_in_eV_(and_Mb)": {"r²SCAN, whole hole": "534.1 (1.30), 538.0 (0.88), 545.5 (0.38)", "r²SCAN, half a hole": "534.5 (1.36), 539.9 (0.96), 545.1 (0.45)", "LAK, whole hole": "534.1 (1.27), 538.0 (0.83), 539.8 (0.71), 545.5 (0.37)"}, "edge_eV": {"r²SCAN, whole hole": 532.18, "r²SCAN, half a hole": 531.97, "LAK, whole hole": 532.14}, "mean_energy_eV": {"r²SCAN, whole hole": 538.48, "r²SCAN, half a hole": 538.71, "LAK, whole hole": 538.47}}, {"O": "atom 109", "neighbours_(and_how_many_O_each_metal_has)": "Zn at 1.90 Å (4 O), Zn at 1.97 Å (5 O), In at 2.11 Å (6 O), Zn at 2.26 Å (5 O)", "initial-state_shift_in_r²SCAN_eV": -0.65, "cross-section_in_Mb_at_every_0.5_eV_from_528_eV": {"r²SCAN, whole hole": "0.00 0.00 0.00 0.00 0.01 0.03 0.08 0.17 0.31 0.51 0.73 0.90 0.89 0.74 0.62 0.59 0.67 0.84 1.01 1.07 0.90 0.73 0.69 0.66 0.62 0.58 0.57 0.58 0.51 0.40 0.35 0.32 0.28 0.26 0.26 0.27 0.27 0.28 0.30 0.31 0.30"}, "peaks_in_eV_(and_Mb)": {"r²SCAN, whole hole": "533.7 (0.92), 537.4 (1.08)", "r²SCAN, half a hole": "533.8 (0.91), 537.5 (1.17), 541.2 (0.82)", "LAK, whole hole": "533.6 (0.90), 537.3 (1.04)"}, "edge_eV": {"r²SCAN, whole hole": 531.81, "r²SCAN, half a hole": 531.7, "LAK, whole hole": 531.78}, "mean_energy_eV": {"r²SCAN, whole hole": 538.37, "r²SCAN, half a hole": 538.66, "LAK, whole hole": 538.34}}, {"O": "atom 132", "neighbours_(and_how_many_O_each_metal_has)": "Zn at 1.89 Å (4 O), In at 2.14 Å (6 O), Zn at 2.20 Å (5 O), In at 2.21 Å (6 O)", "initial-state_shift_in_r²SCAN_eV": -0.51, "cross-section_in_Mb_at_every_0.5_eV_from_528_eV": {"r²SCAN, whole hole": "0.00 0.00 0.00 0.00 0.01 0.03 0.09 0.19 0.34 0.54 0.71 0.83 0.88 0.79 0.76 0.76 0.82 0.86 0.78 0.71 0.76 0.75 0.62 0.55 0.57 0.61 0.61 0.57 0.49 0.42 0.37 0.35 0.34 0.31 0.27 0.25 0.26 0.26 0.28 0.31 0.32"}, "peaks_in_eV_(and_Mb)": {"r²SCAN, whole hole": "533.9 (0.88), 536.4 (0.86), 538.2 (0.77), 540.8 (0.61)", "r²SCAN, half a hole": "533.9 (0.86), 536.4 (0.94), 538.0 (0.96), 540.9 (0.77)", "LAK, whole hole": "533.9 (0.86), 536.4 (0.82), 538.2 (0.74), 540.8 (0.59)"}, "edge_eV": {"r²SCAN, whole hole": 531.73, "r²SCAN, half a hole": 531.52, "LAK, whole hole": 531.69}, "mean_energy_eV": {"r²SCAN, whole hole": 538.35, "r²SCAN, half a hole": 538.58, "LAK, whole hole": 538.33}}, {"O": "atom 82", "neighbours_(and_how_many_O_each_metal_has)": "Ga at 1.81 Å (4 O), Ga at 1.82 Å (4 O), Zn at 1.96 Å (4 O)", "initial-state_shift_in_r²SCAN_eV": -0.05, "cross-section_in_Mb_at_every_0.5_eV_from_528_eV": {"r²SCAN, whole hole": "0.00 0.00 0.00 0.00 0.00 0.00 0.02 0.07 0.14 0.21 0.28 0.38 0.59 0.79 0.91 1.01 1.14 1.10 0.92 0.85 0.87 0.85 0.85 0.84 0.77 0.66 0.52 0.44 0.42 0.41 0.38 0.35 0.34 0.36 0.37 0.37 0.36 0.33 0.30 0.31 0.32"}, "peaks_in_eV_(and_Mb)": {"r²SCAN, whole hole": "536.2 (1.16)", "r²SCAN, half a hole": "536.3 (1.07), 539.3 (1.16)", "LAK, whole hole": "536.0 (1.10), 538.1 (0.85)"}, "edge_eV": {"r²SCAN, whole hole": 532.78, "r²SCAN, half a hole": 533.08, "LAK, whole hole": 532.85}, "mean_energy_eV": {"r²SCAN, whole hole": 538.95, "r²SCAN, half a hole": 539.45, "LAK, whole hole": 538.91}}, {"O": "atom 131", "neighbours_(and_how_many_O_each_metal_has)": "Ga at 1.87 Å (5 O), Ga at 1.91 Å (4 O), In at 2.19 Å (5 O), In at 2.38 Å (6 O)", "initial-state_shift_in_r²SCAN_eV": 0.6, "cross-section_in_Mb_at_every_0.5_eV_from_528_eV": {"r²SCAN, whole hole": "0.00 0.00 0.00 0.00 0.00 0.00 0.00 0.03 0.08 0.23 0.51 0.82 1.08 1.18 1.04 0.90 0.92 0.83 0.73 0.67 0.59 0.55 0.59 0.62 0.58 0.59 0.63 0.60 0.52 0.44 0.39 0.39 0.40 0.39 0.39 0.39 0.39 0.37 0.36 0.39 0.40"}, "peaks_in_eV_(and_Mb)": {"r²SCAN, whole hole": "534.4 (1.18), 539.4 (0.62), 541.1 (0.63)", "r²SCAN, half a hole": "534.9 (1.15), 540.8 (0.82)", "LAK, whole hole": "534.3 (1.12), 536.0 (0.89), 541.1 (0.62)"}, "edge_eV": {"r²SCAN, whole hole": 532.55, "r²SCAN, half a hole": 532.49, "LAK, whole hole": 532.46}, "mean_energy_eV": {"r²SCAN, whole hole": 538.87, "r²SCAN, half a hole": 539.16, "LAK, whole hole": 538.84}}], "mean_spectrum_of_those_atoms": {"cross-section_in_Mb_at_every_0.5_eV_from_528_eV": {"r²SCAN, whole hole": "0.00 0.00 0.00 0.00 0.00 0.02 0.05 0.11 0.22 0.39 0.60 0.79 0.94 0.99 0.94 0.84 0.79 0.77 0.75 0.77 0.79 0.75 0.71 0.67 0.63 0.58 0.53 0.48 0.44 0.39 0.36 0.34 0.34 0.33 0.33 0.33 0.34 0.34 0.33 0.33 0.33", "r²SCAN, half a hole": "0.00 0.00 0.00 0.00 0.01 0.04 0.08 0.15 0.25 0.38 0.53 0.71 0.86 0.96 0.98 0.92 0.87 0.85 0.87 0.92 0.95 0.94 0.92 0.88 0.83 0.76 0.69 0.63 0.57 0.51 0.46 0.44 0.42 0.40 0.40 0.40 0.39 0.38 0.38 0.37 0.38", "LAK, whole hole": "0.00 0.00 0.00 0.00 0.00 0.02 0.06 0.12 0.23 0.41 0.61 0.80 0.94 0.97 0.90 0.80 0.76 0.74 0.72 0.74 0.75 0.71 0.68 0.65 0.60 0.56 0.52 0.47 0.42 0.38 0.35 0.34 0.33 0.32 0.32 0.33 0.33 0.33 0.33 0.33 0.33"}, "peaks_in_eV_(and_Mb)": {"r²SCAN, whole hole": "534.5 (0.99), 537.9 (0.79)", "r²SCAN, half a hole": "534.8 (0.98), 538.0 (0.95)", "LAK, whole hole": "534.4 (0.97), 537.9 (0.75)"}, "edge_eV": {"r²SCAN, whole hole": 532.09, "r²SCAN, half a hole": 531.99, "LAK, whole hole": 532.06}, "mean_energy_eV": {"r²SCAN, whole hole": 538.57, "r²SCAN, half a hole": 538.87, "LAK, whole hole": 538.54}}, "run_times": ["r²SCAN ground state, with core levels and field gradients, in VASP (168 atoms): 440 s on 16 vCPUs (AMD EPYC).", "r²SCAN single point with a core hole, and its absorption at that density, in VASP, 8 runs (168 atoms): 1,437 to 3,289 s each on 16 vCPUs (AMD EPYC, Intel Xeon).", "r²SCAN single point with half a core hole, and its absorption at that density, in VASP, 8 runs (168 atoms): 2,093 to 4,887 s each on 16 vCPUs (AMD EPYC, Intel Xeon).", "LAK single point with a core hole, and its absorption at that density, in VASP, 8 runs (168 atoms): 1,809 to 3,226 s each on 16 vCPUs (AMD EPYC, Intel Xeon).", "LAK ground state, with core levels and field gradients, in VASP (168 atoms): 636 s on 16 vCPUs (Intel Xeon)."]}